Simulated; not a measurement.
{"formula": "La4CuTe3", "space_group": "P2/c", "property": "relaxed structure and formation energy", "method": {"name": "r²SCAN+rVV10", "program": "dft", "known_error": "On compounds with a large volume per atom in our tests, it missed measured formation enthalpies by 0.06 eV per atom and volumes by 1.7% on average. Its competing phases and elements may have used any of our builds. Put on one zero, their energies agreed within 0.13 meV per atom in nine of ten, but about one magnetic run in fifty ended in another state."}, "notes": ["A learned potential took the relaxation's first steps, and DFT finished it. No distortion of lower symmetry was looked for, except any that an order of spins or orbitals brings, so the crystal may be unstable against one.", "The values with spin–orbit coupling rest on a further run, with no atom moved and the spins started along c. All the others leave it out.", "The hull is built from a list of measured and predicted phases of these elements, in the same method. Most of those were relaxed by a learned potential and then loosely by DFT, which in a few left the potential's cell as it was.", "In our tests the cohesive energies of 22 transition metals missed by 0.4 eV per atom on average, and a compound carries its elements' errors in proportion.", "The states at the Fermi level are averaged over about 0.1 eV.", "A label such as La1 counts that element's sites, in the structure's order.", "The formation energy is relative to double hcp La, fcc Cu and trigonal Te.", "Our list of phases has no other structure of this formula, so none was compared."], "caution": "Some of these results are doubtful; see the notes after them.", "structure": {"cell": {"a": 7.876, "b": 9.048, "c": 7.724, "beta": 109.13}, "sites": [["La", "4g", 0.2261, 0.114, 0.0067], ["La", "4g", 0.2412, 0.3667, 0.4911], ["Cu", "2e", 0, 0.1287, 0.25], ["Te", "2e", 0, 0.6258, 0.25], ["Te", "2f", 0.5, 0.3762, 0.25], ["Te", "2f", 0.5, 0.8737, 0.25]], "relaxed_in": "r²SCAN+rVV10", "before_relaxation": {"source": "a calculated one from the Alexandria database", "space_group": "P2/c", "cell": {"a": 7.92, "b": 9.057, "c": 7.751, "beta": 109.35}, "sites": [["La", "4g", 0.2325, 0.1161, 0.0028], ["La", "4g", 0.2418, 0.3674, 0.4927], ["Cu", "2e", 0, 0.1261, 0.25], ["Te", "2e", 0, 0.6254, 0.25], ["Te", "2f", 0.5, 0.3765, 0.25], ["Te", "2f", 0.5, 0.8742, 0.25]]}}, "values": {"formation_energy_eV_per_atom": -1.366, "energy_above_hull_meV_per_atom": 52, "cohesive_energy_eV_per_atom": 4.94, "band_gap_eV": 0.0, "states_at_fermi_level_per_eV_per_atom": 0.66, "unenhanced_sommerfeld_coefficient_mJ_per_K2_per_mol_of_atoms": 1.55, "density_g_per_cm3": 6.4, "volume_Å3_per_atom": 32.5, "magnetic_order": "ferromagnetic", "kind_of_order_is_decided_in_this_method": false, "net_moment_μB_per_formula_unit": 0.53, "formation_energy_with_spin_orbit_eV_per_atom": -1.363, "band_gap_with_spin_orbit_eV": 0.0, "states_at_fermi_level_with_spin_orbit_per_eV_per_atom": 0.67, "dimensions_of_bonding": 3, "is_polar": false, "nearest_neighbours_Å": {"La–Cu": 2.99, "La–Te": 3.18}, "neighbours": {"La1": "2 Cu at 2.99 and 3.10 Å and 4 Te at 3.20 to 3.38 Å", "La2": "1 Cu at 3.07 Å and 5 Te (2 at 3.18, 2 at 3.20 and 1 at 3.30 Å)", "Cu": "6 La (2 at 2.99, 2 at 3.07 and 2 at 3.10 Å) [octahedron, angles 84 to 92°]", "Te1": "6 La (2 at 3.18, 2 at 3.20 and 2 at 3.21 Å)", "Te2": "6 La (2 at 3.18, 2 at 3.30 and 2 at 3.34 Å)", "Te3": "6 La (4 at 3.20 and 2 at 3.38 Å)"}, "lowest_mixture_of_other_formulas": [{"formula": "LaTe", "space_group": "Fm-3m", "share_of_atoms": 0.75, "formation_energy_eV_per_atom": -1.842, "structure_is_from": "the Materials Project"}, {"formula": "LaCu", "space_group": "Pnma", "share_of_atoms": 0.25, "formation_energy_eV_per_atom": -0.147, "structure_is_from": "the Materials Project"}], "energy_above_that_mixture_meV_per_atom": 52}, "notes_on_the_results": {"notes": ["Through its 4 Te, La1 shares edges with 5 La, and corners with 10 La (La–Te–La 83 to 177°). Through its 5 Te, La2 shares edges with 8 La, and corners with 9 La (La–Te–La 84 to 178°). That count leaves out Cu.", "The magnetic order is undecided, since the lowest states are too close to rank with confidence. DFT often gives a metal weak moments that the real one lacks, so this one's may not be real."]}, "run_times": {"relaxation_and_ground_state": ["The learned potential PET-MAD, first guess at the structure, which DFT may not use (16 atoms): 15 s on 4 vCPUs (AMD EPYC).", "r²SCAN+rVV10 single point, 13 runs: from 7 s (16 atoms, 60 k-points, light settings) to 3.6 min (16 atoms, 192 k-points, spin-polarised) on 16 vCPUs, summing to 20 min.", "r²SCAN+rVV10 relaxation, 2 runs (16 atoms, 72 k-points, 5 steps): 43 s and 2.2 min (spin-polarised) on 16 vCPUs (Intel Xeon).", "r²SCAN+rVV10 single point with band energies (16 atoms, 192 k-points, bands at 154 k-points, spin-polarised): 4.6 min on 16 vCPUs (Intel Xeon).", "r²SCAN+rVV10 single point with density of states, 2 runs (16 atoms, 40 k-points, 320-point k-mesh for the density of states, spin-polarised): 64 s to 1.8 min each on 16 vCPUs (Intel Xeon).", "r²SCAN+rVV10+SOC single point with density of states (16 atoms, 40 k-points, 320-point k-mesh for the density of states): 7.2 min on 16 vCPUs (Intel Xeon).", "Together these used 10 vCPU-hours."]}}